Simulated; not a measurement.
{"film": "Rh", "face": "Rh(111)", "precursor": "Rh(cod)Cp", "co_reactants": ["(CH3)3CNH2"], "abbreviations": {"cod": "1,5-cyclooctadiene, C8H12", "CpH": "cyclopentadiene, C5H6", "Cp": "cyclopentadienyl, C5H5"}, "about": "A calculated cycle of thermal atomic layer deposition (ALD), in growth on one face of the film itself, so it says nothing of nucleation on another material. Its values are calculated, and use a measurement only where they say so. The precursor and the process may never have been tried, and volatility wasn't calculated. * marks an adsorbed species, (g) a gas and (s) a solid. Formulas show which atoms are joined, and no multiple bonds.", "caveat": "In rev-vdW-DF2's tests of this slab with Cl, CO and an adatom, a finer k-mesh than the energies' moved an energy of adsorption by up to 0.01 eV (0.6%), a wider cell (where the site was the same) by 0.04 eV (2.1%), and more held layers by 0.06 eV (3.0%), where the percentages are of those energies' mean size. The clean slab has no moment in rev-vdW-DF2, but r²SCAN+rVV10 has a magnetic state that is 3 meV an atom lower, which isn't used.", "series": ["Thermal ALD on Rh(111) with (CH3)3CNH2, in which the metal's precursor changes", "Thermal ALD on Rh(111) from Rh(cod)Cp, in which the co-reactant changes", "Thermal ALD from Rh(cod)Cp and (CH3)3CNH2, in which the film or its face changes"], "conditions": "Rh(cod)Cp at 10 Pa for 2 s, then (CH3)3CNH2 at 100 Pa for 10 s, each followed by 5 s in vacuum.", "method": {"slab": "The slab was cut from the crystal at rev-vdW-DF2's lattice (a = 3.811 Å), and is 6.6 Å thick, with its lowest 50% of atoms held.", "dft": "Plane-wave PAW DFT in our DFT code. Each adsorbed fragment and each step was calculated alone on a slab about 11 to 14 Å wide. Learned potentials proposed poses and paths, and rev-vdW-DF2 gave the structures and the adsorbates' harmonic vibrations. r²SCAN+rVV10, optB88-vdW and RPBE are single points on those. optB88-vdW is close kin to rev-vdW-DF2, so their agreement shows little. RPBE has no dispersion, and can leave a molecule unbound on those structures, which acts as a false barrier to its landing, so its kinetics means little for bulky precursors.", "network": "The steps were listed by rule: the loss of each ligand, the scissions of small fragments, chosen transfers of H and of ligands, and the ways to volatile products. A step outside that list may be faster. A metal complex or silane that any of our cycles doses is taken only in the pose in which it lands, even where a step makes it on the face. Some have a form that is lower by 0.2 to about 2 eV, so such a step can be far too slow. A larger ligand breaks down only by the one or two routes that a rough search with the learned potential PET-MAD found easiest, and takes H in one order. That choice matters: for one Ru precursor, adding other cycles' carbon fragments cut the growth 7 to 600 times, and the precursor's own deposition thousands of times.", "rates": "Harmonic transition-state theory, on the adsorbates' own modes less a saddle's lowest, with those under 50 cm⁻¹ raised to that, and ideal gases with their full entropy. There's no tunnelling, and equivalent paths count once. Diffusion and a molecule's landing in its adsorbed state are assumed to have no barrier. An atom joins or leaves a solid, with no barrier, as a bare adatom. On a flat face a lone one usually lies well above the solid, so the last ligand may leave more easily at a real step or island. A metal atom can also do so with one of the face's O, as at a kink, and in a further run with one halogen. Either can give etching, which may or may not be real. Where DFT's layers of a compound film's own elements, or of Al or Zn, gather into islands, atoms also pass straight between those and the solids, which can speed etching as well as growth, though a step's values are a lone adatom's. Other atoms first have to leave theirs.", "simulation": "Our own mean-field rate equations, with 15 sites a nm² and nothing fitted to measurements, ran from the clean face for up to 100 cycles. Residues can go on building up for thousands, so even a growth that isn't marked as still changing may later fall, or stop. By-products never return, one with a metal, Si or B but no C or H leaves no faster than its vapour pressure in that functional allows (where it isn't also a reactant, and the calculated solids and 100 Pa of O2 can make it up; RPBE's is often many powers of ten above the others', and can give false etching), and the face keeps its structure. In a cycle, residues stay on top and block the face, and a solid that their chemical potentials favour is only noted. The precursor was also run by itself, on the steps that all its cycles on this face share, and once more with its metal's carbides, nitrides, oxides and phosphides free to grow and one atomic layer of the film within reach. Any carbon of its own can also become graphite, with no barrier, in a third such run, and in no other. In those three its own O, and its N except on a nitride, are crowded as its other fragments are. No other solid has a surface of its own, so the model can miss the growth of an oxide that ends a real window. The cycles ended sooner only where they repeated exactly, or were very slow to integrate. Any others are marked as still changing if their deposit varied by over 5% plus 0.005 atoms a nm² in the last 30, unless they swing. A swing's mean can depend on the time steps. Bare foreign adatoms that are under 1e-20 a site name no solid, unless the face also holds islands of them, or bare carbon chains.", "crowding": "A fragment's binding weakens as in DFT's layers of it, or of one with the same two or more atoms other than H, and steeply beyond the densest, which a small cell can make too sharp for a large ligand. Any other, and NH3, is raised by the layer's spreading pressure times its van der Waals footprint, and if it's volatile by at most its binding. Any attraction in DFT's layers is left out, unless single atoms gather into islands. A gas with a calculated vapour pressure counts as volatile above 1e-4 Pa, a sharp switch that can itself start or stop the growth. Only this cycle's own layers lend their curves, so another cycle on this face may crowd the same fragment differently. A molecule that may lie on top of the layer takes almost no room, so one that evaporates slowly can pile up past a layer. A metal complex's saddle is raised as its reactants are, and any other by the mean of its two sides. There are no hydrogen bonds between unlike species, so NH3 and H2O are hindered too much. In 5678 of our rev-vdW-DF2 calculations of a fragment or a saddle in a layer of another, made after this rule was chosen, the mean rise was 0.52 eV, and 0.80 eV by this rule, whose mean error was 0.50 eV (77% of the rises' mean size). 40% of those layers were of O, CO, Cl or F, and 75% on pure metals. A full layer can jam, since a step's products need their whole size in it, which can give a false lack of growth. Growth can be very sensitive to those sizes: making one residue 7% smaller cut one cycle's a hundredfold, and giving fragments that differ only in H their own sizes, in place of one, moved some onsets by over 200 K, in several functionals alike. The model also assumes that H crowds only H, that bare metal atoms crowd only each other, that a co-reactant's own O, N, halogen, Si, B, Al or Zn species crowd only each other (but for O beside a halide or oxide precursor), and that all the rest crowd each other. In DFT's layers those groups do crowd each other. The assumption stands in for a real layer's defects and for reactions on top of it, so the groups' amounts can add up to more than a real face holds. One further run has a single group. Where a layer was calculated in two cells, and its lone fragment binds more strongly in the wider one than in the narrower, that gain counts as part of the crowding here, also for the fragments that take its curve, and so isn't in the printed steps."}, "checks_against_measurements": ["This model missed our pass mark against published processes (70% of each outcome right, and temperatures within 50 K, better than guessing their median and 75% in order). So did an earlier version, whose cases guided its changes. It ran at its own doses, on flat faces, and is fitted to no case, but wasn't built blind to any. Growth counted, self-limited or not, at any temperature that the paper tried, unless one foreign solid stayed favoured. The figures are rev-vdW-DF2's. Its new cases are too few for a pass. Of 6 processes that grew the metal, it grew it in 3, but all of those are just old cases with one more dose. In 6 that grew an oxide or a nitride, it grew no metal, but nothing else either. For 7 precursors, its temperatures of decomposition were a mean 219 K from the published ones (42% of the absolute temperature; +162 K with its sign), or 120 K (23%; +40 K) if their carbon can become graphite, against 85 K for guessing their median. Many of the published ones are only upper bounds, and one is disputed. On the old cases, which are no test of the changes, it grew the metal in 19 of the 24 that did (RPBE in 4, and rev-vdW-DF2 in 2 if every adsorbate crowds every other), and wrongly in 3 of the 11 that didn't. It was off by 78 K (16%; +58 K) in 18 lowest reported temperatures of growth, against 47 K for guessing, and by 267 K (50%; +255 K) in 8 of decomposition, or 126 K (24%; +37 K) with graphite, against 86 K. Temperatures outside 50 to 650 °C count as those ends, and without graphite 9 of the 15 precursors didn't decompose below 650 °C. Most of the processes that grew the metal burn the ligands of Ru, Rh or Ir, and none confirms the model's growth from a chloride, or of a silicide or an aluminide.", "Against the tabulated enthalpies of 26 whole reactions of 12 precursors (halides, carbonyls and RuO₄), for each molecule of precursor, the mean absolute error was 1.57 eV (47% of the mean size) in rev-vdW-DF2, 1.59 (47%) in r²SCAN+rVV10, 1.94 (57%) in optB88-vdW and 1.76 (52%) in RPBE. Every one was too far uphill in every method, so the methods' spread doesn't show this error. VASP repeated three of them in all but RPBE, and was a further 0.05 to 0.36 eV uphill (2% to 13% of the error). In rev-vdW-DF2, 93 differences between them of over 0.3 eV (5.1 on average) were 15% off, and 95% had the right sign. So rev-vdW-DF2 missed our pass mark (0.5 eV and 15%). For 3 that burn two precursors' ligands, the mean absolute error was 5.53 eV (8.9% of the mean size) in rev-vdW-DF2, 4.46 (7.1%) in r²SCAN+rVV10, 5.67 (9.1%) in optB88-vdW and 4.88 (7.8%) in RPBE. So rev-vdW-DF2 missed our pass mark (the same).", "Against 15 barriers of small molecules on Ru, Rh, Ir and NiAl, derived from measurements (three are those of functionals that match molecular beams, one of them RPBE), the mean absolute error was 0.41 eV (46% of the mean size) in rev-vdW-DF2, 0.50 (55%) in r²SCAN+rVV10, 0.35 (39%) in optB88-vdW and 0.16 (18%) in RPBE. On average rev-vdW-DF2 put the 7 from the gas 0.56 eV (77%) too low, the 5 splittings on the surface 0.29 eV (31%) too low and the 3 recombinations 0.28 eV (22%) too high. In rev-vdW-DF2, 29 differences between them of over 0.2 eV (0.87 on average) were 58% off, and 86% had the right sign. So rev-vdW-DF2 missed our pass mark (0.2 eV and 25%, with differences under 50% off and 85% right in sign). RPBE met it. Trends between faces are barely tested. No measured case had a halogen, a precursor or a large ligand, or was on Mo or a silicide.", "Against 9 binding energies of H, O and small molecules on Ru, Rh and Ir, derived from measurements, the mean absolute error was 0.33 eV (29% of the mean size) in rev-vdW-DF2, 0.49 (43%) in r²SCAN+rVV10, 0.33 (29%) in optB88-vdW and 0.29 (25%) in RPBE. In rev-vdW-DF2, all of them were too strong. RPBE's error is mostly that of NH₃ and two alkanes, which it binds too weakly or not at all. In rev-vdW-DF2, 7 differences between them of over 0.2 eV (0.61 on average) were 25% off, and 100% had the right sign. So rev-vdW-DF2 missed our pass mark (0.2 eV and 25%, with differences under 50% off and 85% right in sign). Trends between faces are barely tested. No measured case had a halogen, a precursor or a large ligand, or was on Mo or a compound."], "this_network": {"fragments": 111, "steps": {"with a saddle": 155, "with an estimated top": 3}, "layers": 14}, "how_steps_are_given": "Each functional's list is the reaction energy and the barrier (electronic, in eV), and log10 of the rate constant per second at 200, 300 and 400 °C. All are for the bare face, and count from reactants that lie apart, so crowding changes them. A rate is the constant times each reactant's coverage, and a landing's is for one site at its dose's pressure. The bonds and the prefactor are rev-vdW-DF2's, and the prefactor goes with the electronic barrier at 300 °C. The lists of fastest steps rank only scissions, chosen transfers and desorption, and not additions or most other reverse steps, which may be faster.", "cycle": {"simulation": "rev-vdW-DF2's at 400 °C", "outcome": "no growth of Rh, with solid C favoured", "route": "A closed route for one unit of film, which doesn't run at any useful rate. It's pieced together from the commonest steps in any of that simulation's cycles, with a preference for taking up a co-reactant and for ordinary by-products.", "net": {"reaction": "Rh(cod)Cp(g) + 5/18 (CH3)3CNH2(g) → Rh(s) + cod(g) + 35/18 CH3CCH(g) + 5/18 HCN(g)", "electronic energy, and free energy at 200, 300 and 400 °C with each gas at 1 bar, in eV": {"rev-vdW-DF2": [3.83, 1.8, 1.41, 1.03], "r²SCAN+rVV10": [4.1, 2.07, 1.68, 1.3], "optB88-vdW": [3.61, 1.58, 1.19, 0.81], "RPBE": [3.08, 1.05, 0.67, 0.28]}, "agreement": "The functionals agree on the sign at 300 °C, where they differ by up to 1.01 eV, or 82% of its mean size.", "by_other_methods": {"about": "Enthalpy at 298 K, partly from measurement. The gases and the solid's free atoms are in each method, in Gaussians, with rev-vdW-DF2's vibrations. The atoms condense by their elements' measured enthalpies of sublimation (CRC Handbook, 2000), and a compound forms from its elements in rev-vdW-DF2. It has no spin–orbit coupling, whose lowering of a heavy atom would put deposition further downhill. No rate or simulation uses it. Against the tabulated enthalpies of 12 reductions of gaseous halides and oxides by H₂, the mean absolute error was 0.46 eV (20% of the mean size) in ωB97M-V, 0.55 (23%) in ωB97M(2) and 0.35 (15%) in CCSD(T). So ωB97M-V missed our pass mark (0.5 eV and 15%). On the 26 reactions by which the slabs' methods were checked, the mean absolute error was 0.72 eV (21% of the mean size) in ωB97M-V, 0.85 (25%) in ωB97M(2) and 0.32 (9.4%) in CCSD(T). On the 3 that burn ligands, the mean absolute error was 1.68 eV (2.7% of the mean size) in ωB97M-V, 1.68 (2.7%) in ωB97M(2) and 0.32 (2.1%) in CCSD(T) (on the 1 that gave a value). No scored case had Rh or Ir.", "enthalpy_at_25_°C_eV": {"CCSD(T)": 3.44, "ωB97M-V": 3.01, "ωB97M(2)": 3.73}}}, "doses": [{"dose": "Rh(cod)Cp", "sum": "Rh(cod)Cp(g) + 10/9 CCHCHC* + 0.9722 C2* + 5/18 N* → Rh(s) + cod(g) + 25/18 CCHCHCHCCHCHC* + 5/18 HCN(g)", "steps": [{"step": "Rh(cod)Cp(g) → Rh(cod)(Cp)*", "rev-vdW-DF2": [-1.54, 0.0, 3.7, 3.6, 3.6], "r²SCAN+rVV10": [-1.93, 0.0, 3.7, 3.6, 3.6], "optB88-vdW": [-1.51, 0.0, 3.7, 3.6, 3.6], "RPBE": [0.18, 0.18, -3.3, -2.9, -2.5]}, {"step": "Rh(cod)(Cp)* → Rh(cyclo[CCHCHCHCH])(cod)* + H*", "rev-vdW-DF2": [-1.94, 0.51, 8.7, 9.4, 10.0], "r²SCAN+rVV10": [-2.09, 0.53, 8.5, 9.3, 9.8], "optB88-vdW": [-1.91, 0.46, 9.2, 9.8, 10.3], "RPBE": [-1.05, 0.65, 7.2, 8.2, 8.9], "bonds_at_the_saddle": "C–H 1.43 Å", "log10_prefactor": 13.9}, {"step": "Rh(cyclo[CCHCHCHCH])(cod)* → Rh(cod)* + cyclo[CCHCHCHCH]*", "rev-vdW-DF2": [0.57, 0.72, 5.7, 7.0, 7.9], "r²SCAN+rVV10": [0.56, 0.74, 5.5, 6.8, 7.8], "optB88-vdW": [0.55, 0.67, 6.2, 7.4, 8.3], "RPBE": [0.36, 0.54, 7.6, 8.6, 9.2], "bonds_at_the_saddle": "Rh–C 3.29 Å", "log10_prefactor": 13.3}, {"step": "Rh(cod)* → Rh* + cod*", "note": "Its top is the highest of several saddles.", "rev-vdW-DF2": [0.93, 1.46, -2.6, 0.0, 1.8], "r²SCAN+rVV10": [0.78, 1.32, -1.0, 1.3, 2.9], "optB88-vdW": [1.02, 1.5, -3.0, -0.3, 1.5], "RPBE": [1.67, 2.2, -10.4, -6.4, -3.7], "bonds_at_the_saddle": "Rh–C 2.52 Å", "log10_prefactor": 12.9}, {"step": "cod* → cod(g)", "rev-vdW-DF2": [2.06, 2.06, -3.5, 0.4, 3.1], "r²SCAN+rVV10": [2.57, 2.57, -9.0, -4.1, -0.8], "optB88-vdW": [1.95, 1.95, -2.3, 1.3, 3.9], "RPBE": [-0.06, 0.0, 13.0, 13.1, 13.1], "log10_prefactor": 18.5}, {"step": "cyclo[CCHCHCHCH]* → CHCHCHCHC*", "rev-vdW-DF2": [-0.57, 0.85, 4.3, 5.8, 6.9], "r²SCAN+rVV10": [-0.67, 0.87, 4.1, 5.6, 6.7], "optB88-vdW": [-0.51, 0.9, 3.8, 5.4, 6.5], "RPBE": [-0.5, 0.89, 3.9, 5.4, 6.6], "bonds_at_the_saddle": "C–C 1.98 Å", "log10_prefactor": 13.3}, {"step": "CHCHCHCHC* → CCHCHCHC* + H*", "rev-vdW-DF2": [-0.23, 0.39, 10.6, 11.1, 11.6], "r²SCAN+rVV10": [-0.3, 0.35, 11.0, 11.5, 11.9], "optB88-vdW": [-0.21, 0.42, 10.2, 10.8, 11.3], "RPBE": [-0.27, 0.37, 10.8, 11.3, 11.7], "bonds_at_the_saddle": "C–H 1.50 Å", "log10_prefactor": 14.5}, {"step": "CCHCHC* + H* → CHCHCHC*", "times": "7/18", "rev-vdW-DF2": [0.25, 0.58, 7.1, 8.2, 9.0], "r²SCAN+rVV10": [0.31, 0.62, 6.7, 7.8, 8.7], "optB88-vdW": [0.21, 0.58, 7.0, 8.1, 8.9], "RPBE": [0.23, 0.59, 7.0, 8.1, 8.9], "bonds_at_the_saddle": "C–H 1.57 Å", "log10_prefactor": 13.3}, {"step": "CHCHCHC* + CCHCHC* → CCHCHCHCCHCHC*", "times": "7/18", "rev-vdW-DF2": [-0.26, 1.11, 1.0, 3.1, 4.6], "r²SCAN+rVV10": [-0.2, 1.25, -0.5, 1.9, 3.6], "optB88-vdW": [-0.35, 0.99, 2.3, 4.2, 5.5], "RPBE": [-0.24, 0.99, 2.3, 4.2, 5.5], "bonds_at_the_saddle": "C–C 1.98 Å", "log10_prefactor": 12.9}, {"step": "CCHCHC* → CHCHC* + C*", "times": "1/3", "rev-vdW-DF2": [0.54, 1.53, -2.7, 0.0, 2.0], "r²SCAN+rVV10": [0.39, 1.54, -2.8, 0.0, 1.9], "optB88-vdW": [0.56, 1.56, -3.1, -0.3, 1.7], "RPBE": [0.59, 1.58, -3.3, -0.4, 1.6], "bonds_at_the_saddle": "C–C 2.08 Å", "log10_prefactor": 13.5}, {"step": "C2* + H* → CHC*", "times": "2/3", "rev-vdW-DF2": [-0.56, 0.76, 5.5, 6.9, 7.9], "r²SCAN+rVV10": [-0.49, 0.82, 4.8, 6.4, 7.4], "optB88-vdW": [-0.6, 0.76, 5.5, 6.9, 7.9], "RPBE": [-0.59, 0.76, 5.5, 6.9, 7.9], "bonds_at_the_saddle": "C–H 1.63 Å", "log10_prefactor": 13.6}, {"step": "C2* → 2 C*", "times": "0.3056", "rev-vdW-DF2": [-0.73, 1.01, 2.3, 4.2, 5.5], "r²SCAN+rVV10": [-0.9, 0.97, 2.8, 4.5, 5.8], "optB88-vdW": [-0.69, 1.02, 2.2, 4.1, 5.4], "RPBE": [-0.64, 1.04, 2.0, 3.9, 5.2], "bonds_at_the_saddle": "C–C 2.29 Å", "log10_prefactor": 13.0}, {"step": "C* + H* → CH*", "times": "17/18", "rev-vdW-DF2": [-0.28, 0.74, 5.5, 6.9, 7.8], "r²SCAN+rVV10": [-0.17, 0.82, 4.7, 6.2, 7.3], "optB88-vdW": [-0.35, 0.74, 5.5, 6.9, 7.9], "RPBE": [-0.37, 0.73, 5.6, 7.0, 8.0], "bonds_at_the_saddle": "C–H 1.61 Å", "log10_prefactor": 13.4}, {"step": "CHC* + CH* → CHCHC*", "times": "2/3", "rev-vdW-DF2": [0.07, 1.21, 0.1, 2.3, 3.9], "r²SCAN+rVV10": [0.16, 1.35, -1.4, 1.2, 2.9], "optB88-vdW": [0.0, 1.17, 0.5, 2.7, 4.2], "RPBE": [0.01, 1.19, 0.3, 2.5, 4.1], "bonds_at_the_saddle": "C–C 2.00 Å", "log10_prefactor": 13.0}, {"step": "CCHCHCHC* + CHCHC* → CCHCHCHCCHCHC*", "rev-vdW-DF2": [-0.22, 1.1, 1.2, 3.2, 4.7], "r²SCAN+rVV10": [-0.16, 1.21, -0.1, 2.2, 3.8], "optB88-vdW": [-0.2, 1.08, 1.4, 3.4, 4.8], "RPBE": [-0.06, 1.16, 0.5, 2.7, 4.2], "bonds_at_the_saddle": "C–C 2.01 Å", "log10_prefactor": 12.9}, {"step": "CH* + N* → HCN*", "times": "5/18", "rev-vdW-DF2": [0.73, 1.59, -3.6, -0.6, 1.5], "r²SCAN+rVV10": [0.85, 1.72, -5.0, -1.8, 0.5], "optB88-vdW": [0.66, 1.6, -3.7, -0.7, 1.4], "RPBE": [0.63, 1.56, -3.2, -0.3, 1.7], "bonds_at_the_saddle": "C–N 1.80 Å", "log10_prefactor": 13.4}, {"step": "HCN* → HCN(g)", "times": "5/18", "rev-vdW-DF2": [1.53, 1.53, 0.9, 3.6, 5.5], "r²SCAN+rVV10": [1.79, 1.79, -1.9, 1.4, 3.6], "optB88-vdW": [1.42, 1.42, 2.1, 4.7, 6.4], "RPBE": [0.79, 0.79, 8.8, 10.2, 11.1], "log10_prefactor": 17.1}, {"step": "Rh* → Rh(s)", "reaction_energy_eV": {"rev-vdW-DF2": -1.55, "r²SCAN+rVV10": -1.62, "optB88-vdW": -1.47, "RPBE": -1.36}}]}, {"dose": "(CH3)3CNH2", "sum": "5/18 (CH3)3CNH2(g) + 25/18 CCHCHCHCCHCHC* → 35/18 CH3CCH(g) + 10/9 CCHCHC* + 0.9722 C2* + 5/18 N*", "steps": [{"step": "(CH3)3CNH2(g) → (CH3)3CNH2*", "times": "5/18", "rev-vdW-DF2": [-1.44, 0.0, 5.0, 4.9, 4.9], "r²SCAN+rVV10": [-1.67, 0.0, 5.0, 4.9, 4.9], "optB88-vdW": [-1.51, 0.0, 5.0, 4.9, 4.9], "RPBE": [-0.32, 0.0, 3.5, 3.2, 2.9]}, {"step": "CCHCHCHCCHCHC* → CHCHCHC* + CCHCHC*", "times": "25/18", "rev-vdW-DF2": [0.26, 1.37, -0.4, 2.1, 3.9], "r²SCAN+rVV10": [0.2, 1.45, -1.3, 1.3, 3.2], "optB88-vdW": [0.35, 1.34, -0.1, 2.3, 4.1], "RPBE": [0.24, 1.23, 1.1, 3.3, 4.9], "bonds_at_the_saddle": "C–C 1.98 Å", "log10_prefactor": 14.1}, {"step": "(CH3)3CNH2* → CH3C(CH2)(CH3)NH2* + H*", "times": "5/18", "rev-vdW-DF2": [-0.02, 0.64, 6.9, 7.9, 8.6], "r²SCAN+rVV10": [-0.12, 0.6, 7.3, 8.2, 8.9], "optB88-vdW": [0.07, 0.75, 5.7, 6.9, 7.7], "RPBE": [0.28, 0.92, 4.0, 5.5, 6.5], "bonds_at_the_saddle": "C–H 1.52 Å", "log10_prefactor": 13.5}, {"step": "CH3C(CH2)(CH3)NH2* → CH3C(CH)(CH3)NH2* + H*", "times": "5/18", "rev-vdW-DF2": [-0.26, 0.33, 10.4, 10.8, 11.2], "r²SCAN+rVV10": [-0.33, 0.29, 10.8, 11.2, 11.4], "optB88-vdW": [-0.15, 0.44, 9.2, 9.9, 10.3], "RPBE": [-0.12, 8.9, 9.6, 10.1], "bonds_at_the_saddle": "C–H 1.57 Å", "log10_prefactor": 13.7}, {"step": "CH3C(CH)(CH3)NH2* → CH3C(C)(CH3)NH2* + H*", "times": "5/18", "rev-vdW-DF2": [-0.3, 0.32, 10.7, 11.2, 11.4], "r²SCAN+rVV10": [-0.38, 0.29, 11.0, 11.4, 11.7], "optB88-vdW": [-0.2, 0.39, 9.9, 10.5, 10.9], "RPBE": [-0.22, 0.41, 9.8, 10.4, 10.8], "bonds_at_the_saddle": "C–H 1.53 Å", "log10_prefactor": 14.0}, {"step": "CH3C(C)(CH3)NH2* → CH3C(C)CH3* + NH2*", "times": "5/18", "rev-vdW-DF2": [-0.24, 1.06, 4.6, 6.4, 7.7], "r²SCAN+rVV10": [-0.32, 1.16, 3.5, 5.5, 6.9], "optB88-vdW": [-0.25, 0.97, 5.5, 7.2, 8.3], "RPBE": [-0.17, 0.96, 5.6, 7.2, 8.4], "bonds_at_the_saddle": "C–N 2.56 Å", "log10_prefactor": 15.7}, {"step": "CH3C(C)CH3* → CH3C(C)CH2* + H*", "times": "5/18", "rev-vdW-DF2": [0.03, 0.7, 6.5, 7.6, 8.4], "r²SCAN+rVV10": [-0.02, 0.69, 6.7, 7.7, 8.5], "optB88-vdW": [0.11, 0.8, 5.5, 6.8, 7.7], "RPBE": [0.2, 0.86, 4.8, 6.2, 7.2], "bonds_at_the_saddle": "C–H 1.54 Å", "log10_prefactor": 13.8}, {"step": "CH3C(C)CH2* → CH3C(C)CH* + H*", "times": "5/18", "rev-vdW-DF2": [-0.02, 0.52, 8.8, 9.6, 10.2], "r²SCAN+rVV10": [-0.12, 9.4, 10.1, 10.6], "optB88-vdW": [0.09, 0.63, 7.6, 8.6, 9.3], "RPBE": [0.07, 0.61, 7.9, 8.8, 9.5], "bonds_at_the_saddle": "C–H 1.58 Å", "log10_prefactor": 14.2}, {"step": "CH3C(C)CH* → CH3C(C)C* + H*", "times": "5/18", "rev-vdW-DF2": [0.2, 0.72, 6.6, 7.7, 8.5], "r²SCAN+rVV10": [0.15, 0.72, 6.7, 7.8, 8.6], "optB88-vdW": [0.28, 0.81, 5.7, 7.0, 7.9], "RPBE": [0.26, 0.8, 5.8, 7.1, 8.0], "bonds_at_the_saddle": "C–H 1.63 Å", "log10_prefactor": 14.1}, {"step": "CH3C(C)C* → CH3CC* + C*", "times": "5/18", "rev-vdW-DF2": [0.06, 1.07, 2.7, 4.6, 6.0], "r²SCAN+rVV10": [-0.09, 1.06, 2.7, 4.7, 6.0], "optB88-vdW": [0.11, 1.07, 2.7, 4.6, 6.0], "RPBE": [0.15, 1.09, 2.4, 4.4, 5.8], "bonds_at_the_saddle": "C–C 2.13 Å", "log10_prefactor": 14.0}, {"step": "CHCHCHC* → CCHCHC* + H*", "times": "25/18", "rev-vdW-DF2": [-0.25, 0.33, 10.8, 11.2, 11.5], "r²SCAN+rVV10": [-0.31, 0.3, 11.0, 11.4, 11.7], "optB88-vdW": [-0.21, 0.38, 10.2, 10.7, 11.1], "RPBE": [-0.23, 0.36, 10.4, 10.9, 11.3], "bonds_at_the_saddle": "C–H 1.57 Å", "log10_prefactor": 14.1}, {"step": "CCHCHC* → CHCHC* + C*", "times": "5/3", "values": "as above"}, {"step": "CHCHC* → CHC* + CH*", "times": "5/3", "rev-vdW-DF2": [-0.07, 1.14, 2.0, 4.1, 5.5], "r²SCAN+rVV10": [-0.16, 1.19, 1.5, 3.6, 5.1], "optB88-vdW": [0.0, 1.17, 1.7, 3.8, 5.2], "RPBE": [-0.01, 1.18, 1.6, 3.7, 5.2], "bonds_at_the_saddle": "C–C 2.00 Å", "log10_prefactor": 14.1}, {"step": "NH2* → NH* + H*", "times": "5/18", "rev-vdW-DF2": [-0.28, 0.91, 5.2, 6.6, 7.6], "r²SCAN+rVV10": [-0.34, 0.91, 5.1, 6.5, 7.6], "optB88-vdW": [-0.22, 0.98, 4.4, 6.0, 7.1], "RPBE": [-0.19, 1.01, 4.0, 5.7, 6.8], "bonds_at_the_saddle": "N–H 1.41 Å", "log10_prefactor": 14.6}, {"step": "CH* → C* + H*", "times": "5/3", "rev-vdW-DF2": [0.28, 1.03, 3.5, 5.2, 6.4], "r²SCAN+rVV10": [0.17, 0.98, 3.9, 5.6, 6.8], "optB88-vdW": [0.35, 1.09, 2.8, 4.6, 5.9], "RPBE": [0.37, 1.1, 2.7, 4.5, 5.9], "bonds_at_the_saddle": "C–H 1.61 Å", "log10_prefactor": 14.2}, {"step": "NH* → H* + N*", "times": "5/18", "rev-vdW-DF2": [0.08, 1.17, 2.4, 4.3, 5.7], "r²SCAN+rVV10": [-0.01, 1.18, 2.2, 4.2, 5.6], "optB88-vdW": [0.15, 1.23, 1.8, 3.8, 5.3], "RPBE": [0.13, 1.2, 2.0, 4.0, 5.4], "bonds_at_the_saddle": "N–H 1.46 Å", "log10_prefactor": 14.6}, {"step": "CHC* + H* → CH2C*", "times": "5/3", "rev-vdW-DF2": [-0.33, 0.87, 4.1, 5.7, 6.8], "r²SCAN+rVV10": [-0.25, 0.92, 3.5, 5.2, 6.4], "optB88-vdW": [-0.46, 0.87, 4.0, 5.7, 6.8], "RPBE": [-0.49, 0.85, 4.3, 5.9, 7.0], "bonds_at_the_saddle": "C–H 1.48 Å", "log10_prefactor": 13.3}, {"step": "CH2C* + H* → CH3C*", "times": "5/3", "rev-vdW-DF2": [-0.23, 0.64, 6.2, 7.5, 8.4], "r²SCAN+rVV10": [-0.14, 0.68, 5.8, 7.1, 8.1], "optB88-vdW": [-0.3, 0.66, 6.1, 7.3, 8.2], "RPBE": [-0.42, 0.64, 6.3, 7.5, 8.4], "bonds_at_the_saddle": "C–H 1.61 Å", "log10_prefactor": 13.1}, {"step": "CH3C* + C* → CH3CC*", "times": "5/3", "rev-vdW-DF2": [0.58, 1.28, -0.8, 1.6, 3.3], "r²SCAN+rVV10": [0.7, 1.37, -1.7, 0.8, 2.6], "optB88-vdW": [0.57, 1.27, -0.6, 1.7, 3.4], "RPBE": [0.54, 1.26, -0.5, 1.8, 3.5], "bonds_at_the_saddle": "C–C 2.32 Å", "log10_prefactor": 12.9}, {"step": "CH3CC* + H* → CH3CCH*", "times": "35/18", "rev-vdW-DF2": [-0.28, 0.69, 6.1, 7.4, 8.3], "r²SCAN+rVV10": [-0.2, 0.75, 5.4, 6.9, 7.9], "optB88-vdW": [-0.4, 0.69, 6.1, 7.4, 8.3], "RPBE": [-0.37, 0.69, 6.1, 7.4, 8.3], "bonds_at_the_saddle": "C–H 1.60 Å", "log10_prefactor": 13.5}, {"step": "CH3CCH* → CH3CCH(g)", "times": "35/18", "rev-vdW-DF2": [2.83, 2.83, -12.3, -7.2, -3.6], "r²SCAN+rVV10": [3.13, 3.13, -15.5, -9.8, -5.8], "optB88-vdW": [2.71, 2.71, -11.0, -6.1, -2.7], "RPBE": [1.86, 1.86, -2.0, 1.4, 3.7], "log10_prefactor": 17.7}, {"step": "2 C* → C2*", "times": "0.9722", "rev-vdW-DF2": [0.73, 1.74, -5.2, -2.0, 0.2], "r²SCAN+rVV10": [0.9, 1.87, -6.6, -3.1, -0.7], "optB88-vdW": [0.69, 1.71, -4.9, -1.7, 0.5], "RPBE": [0.64, 1.68, -4.6, -1.5, 0.7], "bonds_at_the_saddle": "C–C 2.29 Å", "log10_prefactor": 13.3}]}]}, "competing_reactions": {"fastest_steps_of_each_reactant_and_ligand": {"Rh(cod)(Cp)*": [{"step": "Rh(cod)(Cp)* → Rh(cyclo[CCHCHCHCH])(cod)* + H*", "values": "as above"}, {"step": "Rh(cod)(Cp)* → Rh(cod)* + (Cp)*", "note": "Its top isn't a converged saddle, but is held where a learned potential's was.", "rev-vdW-DF2": [-2.05, 7.8, 8.6, 9.2], "r²SCAN+rVV10": [-2.19, 0.5, 7.6, 8.4, 9.0], "optB88-vdW": [-2.1, 0.4, 8.7, 9.3, 9.8], "RPBE": [-1.43, 0.6, 6.5, 7.5, 8.2], "log10_prefactor": 12.8}, {"step": "Rh(cod)(Cp)* → Rh(cyclo[CH2CH2CHCHCH2CHCHCH])(Cp)* + H*", "rev-vdW-DF2": [-1.56, 0.83, 5.7, 7.0, 8.0], "r²SCAN+rVV10": [-1.82, 0.88, 5.2, 6.6, 7.6], "optB88-vdW": [-1.47, 0.77, 6.3, 7.5, 8.4], "RPBE": [-0.27, 0.9, 5.0, 6.4, 7.5], "bonds_at_the_saddle": "C–H 1.56 Å", "log10_prefactor": 14.3}, {"step": "Rh(cod)(Cp)* → Rh(cod)Cp(g)", "rev-vdW-DF2": [1.54, 1.54, 1.6, 4.4, 6.3], "r²SCAN+rVV10": [1.93, 1.93, -2.5, 1.0, 3.5], "optB88-vdW": [1.51, 1.51, 2.0, 4.8, 6.6], "RPBE": [-0.18, 0.0, 13.0, 13.1, 13.1], "log10_prefactor": 18.0}], "(CH3)3CNH2*": [{"step": "(CH3)3CNH2* → CH3C(CH2)(CH3)NH2* + H*", "values": "as above"}, {"step": "(CH3)3CNH2* → (CH3)3CNH2(g)", "rev-vdW-DF2": [1.44, 1.44, 2.5, 5.0, 6.7], "r²SCAN+rVV10": [1.67, 1.67, 0.0, 3.0, 5.0], "optB88-vdW": [1.51, 1.51, 1.7, 4.4, 6.2], "RPBE": [0.32, 0.32, 13.0, 13.1, 13.1], "log10_prefactor": 17.6}], "cod*": [{"step": "cod* → cyclo[CH2CH2CHCHCH2CHCHCH]* + H*", "rev-vdW-DF2": [-0.63, 0.23, 11.5, 11.7, 11.9], "r²SCAN+rVV10": [-0.7, 0.22, 11.5, 11.7, 11.9], "optB88-vdW": [-0.54, 0.31, 10.6, 11.0, 11.3], "RPBE": [-0.46, 0.35, 10.1, 10.6, 11.0], "bonds_at_the_saddle": "C–H 1.33 Å", "log10_prefactor": 13.7}, {"step": "cod* → cod(g)", "values": "as above"}], "(Cp)*": [{"step": "(Cp)* → cyclo[CCHCHCHCH]* + H*", "rev-vdW-DF2": [0.69, 1.13, 2.8, 4.7, 6.0], "r²SCAN+rVV10": [0.66, 1.16, 2.6, 4.5, 5.9], "optB88-vdW": [0.74, 1.19, 2.3, 4.2, 5.6], "RPBE": [0.74, 1.19, 2.3, 4.2, 5.6], "bonds_at_the_saddle": "C–H 1.71 Å", "log10_prefactor": 14.7}, {"step": "(Cp)* → CHCHCHCHCH*", "rev-vdW-DF2": [0.36, 1.14, 1.6, 3.6, 5.0], "r²SCAN+rVV10": [0.31, 1.17, 1.3, 3.3, 4.8], "optB88-vdW": [0.44, 1.2, 0.9, 3.0, 4.5], "RPBE": [1.23, 0.6, 2.8, 4.3], "bonds_at_the_saddle": "C–C 1.99 Å", "log10_prefactor": 13.6}]}, "the_precursor_alone": {"about": "One dose and purge of the precursor on the clean face at 400 °C, in rev-vdW-DF2's simulation.", "gases_given_off_less_taken_up_per_nm2": {"H2(g)": 7.0, "Rh(cod)Cp(g)": -1.3}, "left_on_each_nm2": {"CCHCHC*": 4.2, "C*": 0.19}, "one_of_its_routes": "Rh(cod)Cp(g) → Rh(s) + 13/4 CCHCHC* + 21/4 H2(g)", "steps": [{"step": "Rh(cod)Cp(g) → Rh(cod)(Cp)*", "values": "as above"}, {"step": "Rh(cod)(Cp)* → Rh(cyclo[CCHCHCHCH])(cod)* + H*", "values": "as above"}, {"step": "Rh(cyclo[CCHCHCHCH])(cod)* → Rh(cod)* + cyclo[CCHCHCHCH]*", "values": "as above"}, {"step": "Rh(cod)* → Rh(cyclo[CH2CH2CHCHCH2CHCHCH])* + H*", "rev-vdW-DF2": [0.12, 0.98, 3.3, 4.9, 6.0], "r²SCAN+rVV10": [0.09, 0.9, 4.1, 5.5, 6.6], "optB88-vdW": [0.18, 1.06, 2.4, 4.2, 5.4], "RPBE": [0.2, 1.36, -0.8, 1.5, 3.2], "bonds_at_the_saddle": "C–H 1.18 Å", "log10_prefactor": 13.5}, {"step": "Rh(cyclo[CH2CH2CHCHCH2CHCHCH])* → Rh* + cyclo[CH2CH2CHCHCH2CHCHCH]*", "note": "Its top is the highest of several saddles.", "rev-vdW-DF2": [0.19, 1.14, 1.4, 3.3, 4.5], "r²SCAN+rVV10": [-0.02, 1.01, 2.8, 4.4, 5.5], "optB88-vdW": [0.3, 1.21, 0.6, 2.6, 4.0], "RPBE": [1.02, 1.96, -7.3, -4.0, -1.6], "bonds_at_the_saddle": "Rh–C 2.02 Å", "log10_prefactor": 13.3}, {"step": "cyclo[CH2CH2CHCHCH2CHCHCH]* → cyclo[CH2CHCHCHCH2CHCHCH]* + H*", "rev-vdW-DF2": [-0.43, 0.4, 9.9, 10.5, 10.9], "r²SCAN+rVV10": [-0.5, 0.38, 10.1, 10.6, 11.0], "optB88-vdW": [-0.34, 0.5, 8.9, 9.6, 10.2], "RPBE": [-0.25, 0.55, 8.4, 9.2, 9.8], "bonds_at_the_saddle": "C–H 1.48 Å", "log10_prefactor": 14.0}, {"step": "cyclo[CH2CHCHCHCH2CHCHCH]* → cyclo[CCHCH2CHCHCHCH2CH]* + H*", "rev-vdW-DF2": [0.06, 0.55, 8.6, 9.4, 10.0], "r²SCAN+rVV10": [0.03, 0.55, 8.5, 9.3, 9.9], "optB88-vdW": [0.13, 0.62, 7.8, 8.7, 9.4], "RPBE": [0.11, 0.61, 7.9, 8.8, 9.5], "bonds_at_the_saddle": "C–H 1.62 Å", "log10_prefactor": 14.2}, {"step": "cyclo[CCHCH2CHCHCHCH2CH]* → cyclo[CCCH2CHCHCHCH2CH]* + H*", "rev-vdW-DF2": [-0.12, 0.45, 9.4, 10.1, 10.5], "r²SCAN+rVV10": [-0.14, 0.46, 9.3, 10.0, 10.4], "optB88-vdW": [-0.06, 0.51, 8.8, 9.5, 10.1], "RPBE": [-0.08, 0.5, 8.9, 9.6, 10.1], "bonds_at_the_saddle": "C–H 1.57 Å", "log10_prefactor": 14.0}, {"step": "cyclo[CCCH2CHCHCHCH2CH]* → cyclo[CCCH2CHCHCCH2CH]* + H*", "rev-vdW-DF2": [-0.08, 0.58, 8.2, 9.0, 9.6], "r²SCAN+rVV10": [-0.11, 0.59, 8.0, 8.9, 9.5], "optB88-vdW": [0.08, 0.73, 6.6, 7.7, 8.5], "RPBE": [0.13, 0.79, 6.0, 7.2, 8.1], "bonds_at_the_saddle": "C–H 1.52 Å", "log10_prefactor": 14.1}, {"step": "cyclo[CCCH2CHCHCCH2CH]* → cyclo[CCCH2CHCHCCHCH]* + H*", "rev-vdW-DF2": [-0.29, 0.53, 9.0, 9.7, 10.3], "r²SCAN+rVV10": [-0.36, 0.49, 9.4, 10.1, 10.6], "optB88-vdW": [-0.18, 0.66, 7.6, 8.6, 9.3], "RPBE": [-0.19, 0.64, 7.9, 8.8, 9.5], "bonds_at_the_saddle": "C–H 1.49 Å", "log10_prefactor": 14.4}, {"step": "cyclo[CCCH2CHCHCCHCH]* → cyclo[CCCHCHCCHCHCH]* + H*", "rev-vdW-DF2": [-0.32, 0.69, 7.0, 8.1, 8.8], "r²SCAN+rVV10": [-0.42, 0.64, 7.4, 8.4, 9.2], "optB88-vdW": [-0.28, 0.76, 6.1, 7.4, 8.3], "RPBE": [-0.28, 0.75, 6.2, 7.5, 8.3], "bonds_at_the_saddle": "C–H 1.48 Å", "log10_prefactor": 14.1}, {"step": "cyclo[CCCHCHCCHCHCH]* → CCHCHCHCCHCHC*", "rev-vdW-DF2": [-0.56, 0.98, 3.1, 4.8, 6.1], "r²SCAN+rVV10": [-0.74, 0.96, 3.2, 4.9, 6.2], "optB88-vdW": [-0.52, 1.02, 2.5, 4.4, 5.7], "RPBE": [-0.53, 1.0, 2.8, 4.6, 5.9], "bonds_at_the_saddle": "C–C 1.95 Å", "log10_prefactor": 13.4}, {"step": "cyclo[CCHCHCHCH]* → CHCHCHCHC*", "values": "as above"}, {"step": "CHCHCHCHC* → CCHCHCHC* + H*", "values": "as above"}, {"step": "CCHCHCHC* → CHCHCHC* + C*", "times": "3/4", "rev-vdW-DF2": [0.58, 1.68, -4.7, -1.6, 0.5], "r²SCAN+rVV10": [0.44, 1.68, -4.7, -1.7, 0.5], "optB88-vdW": [0.71, 1.69, -4.8, -1.8, 0.4], "RPBE": [0.76, 1.72, -5.2, -2.0, 0.2], "bonds_at_the_saddle": "C–C 2.31 Å", "log10_prefactor": 13.1}, {"step": "Rh* → Rh(s)", "values": "as above"}, {"step": "CCHCHCHCCHCHC* → CHCHCHC* + CCHCHC*", "times": "5/4", "values": "as above"}, {"step": "CHCHCHC* → CCHCHC* + H*", "times": "2", "values": "as above"}, {"step": "C* + H* → CH*", "times": "1/2", "values": "as above"}, {"step": "CH* + C* → CHC*", "times": "1/4", "rev-vdW-DF2": [0.45, 1.33, -1.1, 1.3, 3.1], "r²SCAN+rVV10": [0.57, 1.42, -2.1, 0.5, 2.4], "optB88-vdW": [0.45, 1.31, -1.0, 1.5, 3.2], "RPBE": [0.42, 1.3, -0.8, 1.6, 3.3], "bonds_at_the_saddle": "C–C 2.29 Å", "log10_prefactor": 13.0}, {"step": "CHC* + CH* → CHCHC*", "times": "1/4", "values": "as above"}, {"step": "CCHCHCHC* + CHCHC* → CCHCHCHCCHCHC*", "times": "1/4", "values": "as above"}, {"step": "2 H* → H2*, with no saddle by assumption", "times": "21/4", "note": "Many starts of H2* fell apart as they relaxed on the learned potential PET-MAD, so the simulation lets it split and rejoin with no saddle, beside any path that has one. DFT didn't test that.", "reaction_energy_eV": {"rev-vdW-DF2": 0.57, "r²SCAN+rVV10": 0.62, "optB88-vdW": 0.53, "RPBE": 0.53}}, {"step": "H2* → H2(g)", "times": "21/4", "rev-vdW-DF2": [9.4, 10.2, 10.7], "r²SCAN+rVV10": [0.65, 0.65, 7.4, 8.6, 9.3], "optB88-vdW": [0.39, 0.39, 10.3, 10.9, 11.3], "RPBE": [0.22, 0.22, 12.0, 12.3, 12.6], "log10_prefactor": 14.3}]}, "by_thermodynamics": {"about": "Each reactant's most favourable overall reaction by itself or with the film, whatever its rate, among the calculated solids and this network's gases, by rev-vdW-DF2's free energy at 300 °C.", "Rh(cod)Cp": {"reaction": "Rh(cod)Cp(g) → Rh(s) + 35/4 C(s) + 17/4 CH4(g)", "electronic energy, and free energy at 200, 300 and 400 °C with each gas at 1 bar, in eV": {"rev-vdW-DF2": [-5.31, -7.59, -8.02, -8.43], "r²SCAN+rVV10": [-5.47, -7.75, -8.17, -8.58], "optB88-vdW": [-5.5, -7.78, -8.2, -8.61], "RPBE": [-4.63, -6.91, -7.34, -7.74]}, "agreement": "The functionals agree on the sign at 300 °C, where they differ by up to 0.86 eV, or 11% of its mean size."}, "(CH3)3CNH2": {"reaction": "(CH3)3CNH2(g) → 5/4 C(s) + 1/2 N2(g) + 11/4 CH4(g)", "electronic energy, and free energy at 200, 300 and 400 °C with each gas at 1 bar, in eV": {"rev-vdW-DF2": [-0.53, -2.19, -2.48, -2.77], "r²SCAN+rVV10": [-0.49, -2.15, -2.44, -2.73], "optB88-vdW": [-0.62, -2.29, -2.58, -2.87], "RPBE": [-0.92, -2.58, -2.88, -3.17]}, "agreement": "The functionals agree on the sign at 300 °C, where they differ by up to 0.44 eV, or 17% of its mean size."}}, "decomposition_in_the_gas": {"method": "Single points in Gaussian bases in our DFT code, on PBE0-D3(BJ) structures, for the single steps that a search with the learned potential OrbMol-v2 found likeliest. Saddles have transition-state theory's rates, and bonds that break without one a ceiling, from rejoining at every collision. The rates are for 10 Pa of the vapour in 100 Pa of N2, and are forward ones alone, so less is lost where the products rejoin. Surfaces, chains and routes of several steps aren't counted, and can be far faster. Against 5 measured rates of silanes' and aluminium alkyls' eliminations at high pressure, the rates were off by a mean factor of 18.1 in ωB97M-V, 19.8 in PBE0-D3(BJ) and 86.0 in r²SCAN-D4. As free-energy barriers, in ωB97M-V, 8 differences between them of over 0.2 eV (0.68 on average) were 29% off, and 100% had the right sign. So ωB97M-V missed our pass mark (tenfold, with differences under 50% off and 85% right in sign). No transition metal's rate was checked, nor the slowing at low pressure. These rates aren't in the simulation.", "Rh(cod)Cp": {"fastest_at_400_°C": "Rh(cod)Cp → RhCp + cod", "doubts": ["A cyclic diene can pass its hydrogens to the metal and on to another ligand, or lose them as H2, in several steps, which the total lacks.", "Some of these results are doubtful; see the notes after them."], "log10 of a ceiling on the calculated channels' forward rate per second at 200, 300 and 400 °C": {"ωB97M-V": [-16.3, -9.9, -5.5], "PBE0-D3(BJ)": [-18.6, -11.9, -7.1], "r²SCAN-D4": [-21.1, -14.0, -8.9], "ωB97M(2)": [-23.5, -15.9, -10.6], "CCSD(T)": [-22.4, -15.0, -9.7]}, "notes_on_the_results": {"doubts": ["The fastest channel, Rh(cod)Cp → RhCp + cod, needs a change of spin, so its real rate may be lower by many powers of ten.", "ωB97M-V's energy of Rh(cod)Cp → RhCp + cod is 55 kJ/mol below CCSD(T)'s 396 (both electronic), so the main value is unsure."]}}, "(CH3)3CNH2": {"fastest_at_400_°C": "(CH3)3CNH2 → CH3C(CH3)NH2 + CH3", "log10 of a ceiling on the calculated channels' forward rate per second at 200, 300 and 400 °C": {"ωB97M-V": [-17.9, -11.6, -7.0], "PBE0-D3(BJ)": [-16.1, -9.9, -5.6], "r²SCAN-D4": [-13.8, -7.9, -3.9], "ωB97M(2)": [-18.6, -12.3, -7.6], "CCSD(T)": [-18.3, -11.8, -7.1]}}}}, "simulated_growth": {"about": "Simulated every 25 °C. Growth is the metal's atoms a nm² in the last cycle, and counts from 0.15. It's unlimited, as in chemical vapour deposition, if it's over 30 or if a dose of the precursor by itself still deposits over a quarter as much after 200 to 1,900 s of it, on the shared steps, which lack any traps or routes that this cycle's add. That deposit may then still be changing, by tenfold or more. What one reactant deposits otherwise is named at about that share, and etching is a net loss of the metal. Such rates assume an endless supply of gas. Self-limited growth needn't be saturated, since the cycle may clear the residues that stop a reactant by itself. A window is where growth is self-limited, the metal's share of the deposit is within 9 at.% of the film's, the precursor doesn't go on depositing with its residues, and no foreign solid is named. One is named only if it's favoured at the end of every dose (in unlimited growth, of the precursor's), among the elements and the incomplete set of compounds, nearly all binary, that were calculated. The face also has to hold over one atom a nm² of each of its foreign elements, even if only in whole ligands, so a solid may be favoured within a window too. Of several, the one that gains most for each of its atoms is named, though another may be more stable. All four functionals put every checked deposition from a halide, a carbonyl or RuO4 too far uphill, by about half of its enthalpy's mean size, so a lack of growth, or etching, may be false even where they agree.", "doubt": "The precursor's carbon has no sink in the model's main runs, so any that stays shuts the face, and limits the growth by assumption. A lack of deposition by the precursor alone, or a window's upper end, is therefore no sign that it's stable. In the other limit, if its carbon can also become graphite with no barrier, which may be too easy, the precursor alone first goes on depositing at 375 °C in rev-vdW-DF2. Only bare C atoms and chains become graphite, so any other fragments can jam the face, and delay that by over 100 K.", "rev-vdW-DF2": {"outcomes": {"50 to 650 °C": "no growth of Rh, with solid C favoured"}, "°C": [100, 150, 200, 250, 300, 350, 400], "Rh in a cycle": [0, 0, 0, 0, 0, 0, 0], "Rh from the precursor alone, with no sink for its carbon": [0, 0, 0, 0, 0, 0, 0], "Rh from the precursor alone, if its residues can form solids, and its carbon graphite, with no barrier": [0, 0, 0, 0, 0, 0, 1.6], "C left in broken ligands by its first dose": [8.2, 8.2, 9.7, 18, 18, 18, 17], "at_400_°C_where_the_cycles_give_no_growth": {"left_on_each_nm2": {"CCHCHC*": 4.4, "N*": 0.16}}}, "r²SCAN+rVV10": {"outcomes": {"50 to 650 °C": "no growth of Rh, with solid C favoured"}, "°C": [100, 150, 200, 250, 300, 350, 400], "Rh in a cycle": [0, 0, 0, 0, 0, 0, 0], "Rh from the precursor alone, with no sink for its carbon": [0, 0, 0, 0, 0, 0, 0], "Rh from the precursor alone, if its residues can form solids, and its carbon graphite, with no barrier": [0, 0, 0, 0, 0, 0, 0.73], "C left in broken ligands by its first dose": [8.3, 8.7, 10, 18, 18, 18, 18], "at_400_°C_where_the_cycles_give_no_growth": {"left_on_each_nm2": {"CCHCHC*": 4.4}}}, "optB88-vdW": {"outcomes": {"50 to 650 °C": "no growth of Rh, with solid C favoured"}, "°C": [100, 150, 200, 250, 300, 350, 400], "Rh in a cycle": [0, 0, 0, 0, 0, 0, 0], "Rh from the precursor alone, with no sink for its carbon": [0, 0, 0.023, 0, 0, 0, 0], "Rh from the precursor alone, if its residues can form solids, and its carbon graphite, with no barrier": [0, 0, 0.023, 0, 0, 0.0087, 0.7], "C left in broken ligands by its first dose": [8.4, 8.6, 9.2, 18, 18, 18, 18], "at_400_°C_where_the_cycles_give_no_growth": {"left_on_each_nm2": {"CCHCHC*": 4.3, "CCHCHCHCCHCHC*": 0.13}}}, "RPBE": {"outcomes": {"50 to 250 °C": "no growth of Rh", "275 to 650 °C": "no growth of Rh, with solid C favoured"}, "°C": [100, 150, 200, 250, 300, 350, 400], "Rh in a cycle": [0, 0, 0, 0, 0, 0, 0], "Rh from the precursor alone, with no sink for its carbon": [0, 0, 0, 0, 0, 0, 0], "Rh from the precursor alone, if its residues can form solids, and its carbon graphite, with no barrier": [0, 0, 0, 0, 0, 0, 0], "C left in broken ligands by its first dose": [0, 0, 0, 0, 0, 0, 0], "at_400_°C_where_the_cycles_give_no_growth": {"left_on_each_nm2": {"C*": 2.0}, "most_limiting_step": "The face is still slowly filling with C, of which the doses remove less than they bring."}}, "rev-vdW-DF2, if every adsorbate crowds every other": {"50 to 650 °C": "no growth of Rh, with solid C favoured"}}, "one_simulated_cycle": {"about": "Cycle 100 of rev-vdW-DF2's simulation at 400 °C, on each nm². Only the largest amounts are given.", "doses": [{"dose": "Rh(cod)Cp", "gases_given_off_less_taken_up": {}, "left_after_its_purge": {"CCHCHC*": 4.4, "N*": 0.16}}, {"dose": "(CH3)3CNH2", "gases_given_off_less_taken_up": {}, "left_after_its_purge": {"CCHCHC*": 4.4, "N*": 0.16}}]}, "simulated_window_up_to_400_°C": {"rev-vdW-DF2": "none", "r²SCAN+rVV10": "none", "optB88-vdW": "none", "RPBE": "none", "agreement": "No functional has one.", "rev-vdW-DF2, if every adsorbate crowds every other": "none"}}